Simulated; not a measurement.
{"formula": "BaAsTeO6", "space_group": "P312", "property": "lattice thermal conductivity", "of": {"temperature_K": 300}, "method": {"name": "harmonic phonons by finite displacements in r²SCAN", "program": "Our DFT code for the forces and phonopy 4.13 for the interpolation, with our own scripts for the force constants and sums", "known_error": "In our tests of r²SCAN, 11 of 136 crystals with a measured structure had an imaginary mode, and in 7 crystals whose lowest mode was at 20i to 73i cm⁻¹, VASP's lay within 9 cm⁻¹ of it."}, "notes": ["The electrons are smeared by 0.15 eV, which weakens any anomaly that comes from the Fermi surface.", "The k-points can move a metal's low modes far: in our tests a denser mesh raised one by half in one metal, and made a large imaginary one real in another.", "The spectrum is that of this magnetic state, and weak moments that the real metal lacks could hide an instability.", "The values leave out spin–orbit coupling.", "The remaining notes are on the crystal's structure and ground state.", "Without a U, r²SCAN can turn an insulating oxide or halide with moments into a metal.", "r²SCAN can give a metal moments that are too large, or that the real one lacks, and can choose the wrong order."], "caution": "Some of these results are doubtful; see the notes after them.", "structure": {"cell": {"a": 5.251, "c": 5.765}, "sites": [["Ba", "1a", 0, 0, 0], ["As", "1d", "1/3", "2/3", 0.5], ["Te", "1f", "2/3", "1/3", 0.5], ["O", "6l", 0.0291, 0.4009, 0.6879]], "relaxed_in": "r²SCAN", "starting_structure": "a calculated one from the Alexandria database"}, "values": {"conductivity_W_per_m_K": null}, "ground_state": {"method": "r²SCAN", "program": "our DFT code", "energy_above_hull_meV_per_atom": 154, "magnetic_order": "ferromagnetic", "kind_of_order_is_decided_in_this_method": false}, "notes_on_the_results": {"notes": ["No conductivity was calculated, since the Boltzmann equation needs every phonon to be real.", "The imaginary modes weren't calculated again with more k-points, although too few can make one where the bands are steep.", "There are imaginary modes at 3 of the 4 wavevectors that were calculated. The lowest calculated mode is 493i cm⁻¹ at L. It has 97% of its kinetic energy on O, and moves the atoms mostly perpendicular to c. O moves furthest. So in r²SCAN the crystal would distort at 0 K, but that functional can invent such a mode in a magnetic metal. In our test it gave a stable ferromagnet (hcp Co) a mode of about 250i cm⁻¹ in two codes, where PBEsol has a real one at 266 cm⁻¹.", "The remaining notes are on the crystal's structure and ground state.", "The magnetic order is undecided, since no order with opposed spins was tried.", "By the formula's charges, its Te has a partly filled s shell, so in the real crystal those ions may split into two valences, and have no moments. In our tests the lowest forms of BaBiO₃, SrBiO₃ and BiO₂ had two Bi sites and no moments."]}, "run_times": {"this_property": ["Our DFT code, r²SCAN single point (9 atoms, 8×8×8 k-mesh, spin-polarised): 50 s on 4 vCPUs (Intel Xeon).", "Our DFT code, r²SCAN single point, 46 runs (spin-polarised): from 43 s (9 atoms, 8×8×8 k-mesh) to 2.4 min (18 atoms, 256 k-points) on 16 vCPUs, summing to 75 min.", "phonopy, phonon spectrum and thermal properties from given force constants (9 atoms): 1 s on 4 vCPUs (AMD EPYC).", "phonopy, phonon density of states from given force constants (9 atoms): 1 s on 4 vCPUs (AMD EPYC).", "Together these used 20 vCPU-hours."]}}